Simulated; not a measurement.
{"formula": "Ba2RhPt3Sb4", "space_group": "P-4m2", "property": "Bader charges", "method": {"name": "r²SCAN, with Bader's analysis of the density", "program": "our DFT code", "known_error": "In our tests on over 100 crystals, our DFT code's and VASP's mean charges of an element differed by 0.01 e in the median, and by about 0.3 e at most, in perchlorates, where our DFT code's match a calculation with all the electrons."}, "notes": ["Sites are numbered by element in the order of the structure's list, and are given only where an element's atoms differ by 0.05 e or more.", "A Bader charge is not an oxidation state: in a salt it's usually smaller, and in an alloy it also counts how the atoms share the space.", "Our own script averages the atoms' charges, and gives any maximum of the density on a bond between two like atoms of a non-metal or metalloid to those atoms.", "Electrons between the atoms, as in an electride, count as an atom's unless the density has a maximum there.", "The values leave out spin–orbit coupling."], "values": {"mean_charges_e": {"Ba": 1.31, "Rh": -0.55, "Pt": -1.03, "Sb": 0.26}, "charges_of_unlike_sites_e": {"Pt1": -0.91, "Pt2": -1.09, "Sb1": 0.33, "Sb2": 0.33, "Sb3": 0.19}, "mean_basin_volumes_Å3": {"Ba": 25.2, "Rh": 21.9, "Pt": 25.4, "Sb": 23.2}}, "structure": {"cell": {"a": 4.775, "c": 10.576}, "sites": [["Ba", "2g", 0, 0.5, 0.2467], ["Rh", "1a", 0, 0, 0], ["Pt", "1b", 0.5, 0.5, 0], ["Pt", "2g", 0, 0.5, 0.6208], ["Sb", "1c", 0.5, 0.5, 0.5], ["Sb", "1d", 0, 0, 0.5], ["Sb", "2g", 0, 0.5, 0.8805]], "relaxed_in": "r²SCAN", "starting_structure": "a calculated one from the Alexandria database"}, "ground_state": {"method": "r²SCAN", "program": "our DFT code", "energy_above_hull_meV_per_atom": 19, "magnetic_order": "none"}, "run_times": {"this_property": ["Our DFT code, r²SCAN single point with Bader charges (10 atoms, 384 k-points): 47 s on 4 vCPUs (AMD EPYC)."]}}